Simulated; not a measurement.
{"formula": "Li6NClF2", "space_group": "C2/m", "property": "band gap", "method": {"name": "HSE06, without phonons or spin–orbit coupling, but for the values that name the coupling", "program": "dft", "known_error": "In our tests on 150 semiconductors to which it gave 1 to 4 eV, HSE06 missed the measured gap by 0.3 eV on average, and was up to about 1 eV too narrow in ionic ones."}, "values": {"band_gap_eV": 3.05, "gap_type": "direct", "valence_top_at": "Γ", "conduction_bottom_at": "Γ", "least_direct_gap_eV": 3.05, "band_gap_with_spin_orbit_eV": 3.04}, "structure": {"cell": {"a": 10.295, "b": 5.175, "c": 5.373, "beta": 117.03}, "sites": [["Li", "4i", 0.1271, 0, 0.8283], ["Li", "8j", 0.1197, 0.2374, 0.2883], ["N", "2a", 0, 0, 0], ["Cl", "2d", 0, 0.5, 0.5], ["F", "4i", 0.2345, 0, 0.6311]], "relaxed_in": "r²SCAN", "starting_structure": "a calculated one from the Alexandria database"}, "ground_state": {"method": "r²SCAN", "program": "dft", "energy_above_hull_meV_per_atom": 78, "band_gap_eV": 2.34, "magnetic_order": "none"}, "notes_on_the_results": {"notes": ["The gap with spin–orbit coupling is HSE06's, less the 0.01 eV that the coupling takes from the gap in r²SCAN on this structure."]}, "run_times": {"this_property": ["HSE06 single point with band energies (10 atoms, 75 k-points, bands at 5 k-points): 12 s on 16 vCPUs (Intel Xeon).", "r²SCAN+SOC single point with band energies (10 atoms, 72 k-points, with a search for the band edges over many further k-points): 9 s on 16 vCPUs (Intel Xeon).", "Together these used 5.6 vCPU-minutes.", "Of these, the runs added for a study of the band edges with spin–orbit coupling (methods run: r²SCAN+SOC) used 2.4 vCPU-minutes.", "A calculation may also rest on runs that weren't added for it."]}}